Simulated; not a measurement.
{"formula": "VPt2Au", "space_group": "P4/mmm", "property": "magnetic ordering temperature, exchange couplings and magnons", "method": {"name": "r²SCAN linear response, with a classical Monte Carlo", "program": "The DFT code and UppASD 6.0.2"}, "notes": ["The spins are turned slightly, with all the electrons free to relax, and the energy is mapped on E = −Σ J e·e over pairs of unit vectors, so a positive J favours parallel spins.", "The model leaves out anisotropy, which can hold a collinear order against a small gain.", "The Curie–Weiss temperature is much rougher than an ordering temperature, and can have the wrong sign where couplings compete.", "A coupling's neighbours are the number of such pairs that an atom of its first site has, on average.", "The values leave out spin–orbit coupling.", "The remaining notes are on the crystal's structure and ground state.", "A non-collinear magnetic order, of which none was calculated, may be lower.", "r²SCAN can give a metal moments that are too large, or that the real one lacks, and can choose the wrong order."], "caution": "Some of these results are doubtful; see the notes after them.", "values": {"neel_temperature_K": null, "mean_field_temperature_K": null, "curie_weiss_temperature_K": -402, "model_keeps_the_order": false, "magnon_bandwidth_meV": null, "mean_spins_with_what_they_induce_μB": {"V": 1.38}, "chief_couplings": [{"pair": "V–V", "distance_Å": 2.78, "neighbours": 2, "spins": "opposed", "J_meV": -42.0}, {"pair": "V–V", "distance_Å": 2.78, "neighbours": 1, "spins": "parallel", "J_meV": 12.6}, {"pair": "V–V", "distance_Å": 2.78, "neighbours": 1, "spins": "opposed", "J_meV": -0.7}, {"pair": "V–V", "distance_Å": 3.93, "neighbours": 2, "spins": "opposed", "J_meV": -5.0}, {"pair": "V–V", "distance_Å": 3.93, "neighbours": 2, "spins": "parallel", "J_meV": -3.7}, {"pair": "V–V", "distance_Å": 5.55, "neighbours": 2, "spins": "opposed", "J_meV": -8.0}, {"pair": "V–V", "distance_Å": 5.55, "neighbours": 2, "spins": "parallel", "J_meV": 1.7}, {"pair": "V–V", "distance_Å": 6.21, "neighbours": 4, "spins": "parallel", "J_meV": -1.4}, {"pair": "V–V", "distance_Å": 6.21, "neighbours": 2, "spins": "parallel", "J_meV": -1.0}, {"pair": "V–V", "distance_Å": 6.21, "neighbours": 2, "spins": "opposed", "J_meV": -0.6}, {"pair": "V–V", "distance_Å": 8.33, "neighbours": 1, "spins": "opposed", "J_meV": 4.3}, {"pair": "V–V", "distance_Å": 8.33, "neighbours": 1, "spins": "parallel", "J_meV": 1.3}, {"pair": "V–V", "distance_Å": 8.33, "neighbours": 2, "spins": "opposed", "J_meV": -0.2}, {"pair": "V–V", "distance_Å": 9.72, "neighbours": 8, "spins": "half opposed", "J_meV": {"from": -1.1, "to": -0.6}}]}, "structure": {"cell": {"a": 2.777, "c": 7.975}, "sites": [["V", "1a", 0, 0, 0], ["Pt", "2h", 0.5, 0.5, 0.2239], ["Au", "1b", 0, 0, 0.5]], "relaxed_in": "r²SCAN", "starting_structure": "a calculated one from the Alexandria database"}, "ground_state": {"method": "r²SCAN", "program": "dft", "energy_above_hull_meV_per_atom": 49, "magnetic_order": "antiferromagnetic"}, "notes_on_the_results": {"notes": ["In this calculation it is a metal.", "All of one atom's couplings add up to: V +114 meV. In such a sum each counts as positive where it favours this order. The model fades them out between 12 and 24 Å, and each sum is of the faded ones, though the chief couplings are given whole. Pairs that the crystal's symmetry relates have different couplings in this order, which no Heisenberg model on a rigid lattice would give. One cause may be that the order strains the cell, so that the pairs' lengths differ from those listed by up to 0.09 Å. The couplings are therefore averaged, and then add up to: V +28.2 meV. In the model, parallel spins lie 66 meV per spin above this order, with the structure held.", "Cooled in UppASD, the model ends in a spiral or canted state, 13 meV per spin below this order. That gain is 48.9% of the cooled state's energy. In that state the V–V pairs at 2.78 Å that are parallel in this order have a mean cosine of −0.78, and the V–V pairs at 3.93 Å that are opposed in this order have a mean cosine of +0.78. That is for the averaged couplings. With those that were calculated, a small turn lowers this order's energy.", "In a classical Monte Carlo (UppASD) the cooled state orders at 101 K, against 212 K in mean field. Since that state isn't the collinear order that was calculated, neither of its temperatures is given as a value. Couplings from small turns may not hold so far from the calculated order, so they suggest only that turning some spins would lower it.", "The response is on a k-mesh of 405 points, with a smearing of 0.1 eV.", "A metal's distant couplings converge slowly. In our test on 142 metals of up to 16 atoms, by the force theorem, a k-mesh 1.5 times as fine, with the couplings faded out by 36 Å, changed the mean-field temperature by a median 1%. It changed those stiffnesses and magnon speeds that we would give as values by a median 3%, and one in ten by over 14%, and it reversed the order's stability against small turns in 9 of the metals.", "The remaining notes are on the crystal's structure and ground state.", "In its magnetic order, a distortion strains the crystal by up to 0.5% and shifts atoms by up to 0.03 Å, which is averaged out in the structure that is given."]}, "run_times": {"this_property": ["r²SCAN single point (16 atoms, 72 k-points, spin-polarised, light settings): 9 s on 16 vCPUs (AMD EPYC).", "r²SCAN single point with exchange couplings (16 atoms, 405 k-points, spin-polarised): 9.2 min on 16 vCPUs (Intel Xeon).", "UppASD, classical Heisenberg Monte Carlo temperature scan with the model's ground state (4 spins and 1,884 couplings per cell, supercells of some thousands of spins): 15 min on 2 vCPUs (AMD EPYC).", "Together these used 3.0 vCPU-hours."]}}